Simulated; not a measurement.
{"formula": "HgCd5O6", "space_group": "C2/m", "property": "band gap", "method": {"name": "HSE06, without phonons or spin–orbit coupling, but for the values that name the coupling", "program": "dft", "known_error": "In our tests on 31 oxides and halides of Zn, Cd, Ga, In, Ge, Sn or Sb, HSE06's gap was nearly always narrower than the measured one, by 0.55 eV on average."}, "notes": ["The change that spin–orbit coupling makes to the gap is from HSE06 made self-consistent with it.", "Coordinates of k are in the reciprocal axes of the conventional cell."], "caution": "Some of these results are doubtful; see the notes after them.", "values": {"band_gap_eV": 0.27, "gap_type": "indirect", "valence_top_at": "zone-boundary point k = (0, 1, 0)", "conduction_bottom_at": "Γ", "least_direct_gap_eV": 0.33, "least_direct_gap_at": "Γ", "band_gap_with_spin_orbit_eV": 0.24, "least_direct_gap_with_spin_orbit_eV": 0.3}, "structure": {"cell": {"a": 5.806, "b": 10.029, "c": 5.804, "beta": 109.77}, "sites": [["Hg", "2a", 0, 0, 0], ["Cd", "2d", 0, 0.5, 0.5], ["Cd", "4g", 0, 0.3333, 0], ["Cd", "4h", 0, 0.1654, 0.5], ["O", "4i", 0.2579, 0, 0.7418], ["O", "8j", 0.2459, 0.3292, 0.7474]], "relaxed_in": "r²SCAN", "starting_structure": "a calculated one from the Alexandria database"}, "ground_state": {"method": "r²SCAN", "program": "dft", "energy_above_hull_meV_per_atom": 39, "band_gap_eV": 0.0, "band_gap_with_spin_orbit_eV": 0.0, "magnetic_order": "none"}, "notes_on_the_results": {"notes": ["In so narrow a gap the coupling may have inverted the bands, which this calculation doesn't check.", "The remaining notes are on the crystal's structure and ground state.", "The ground state's bands, in r²SCAN, touch or overlap only slightly, and that functional can close a real gap."]}, "run_times": {"this_property": ["HSE06 single point with band energies, 7 runs (12 atoms): from 26 s (4×4×4 k-mesh, bands at 6 k-points) to 70 s (96 k-points, bands at 5 k-points) on 16 vCPUs, summing to 4.2 min.", "HSE06+SOC single point with band energies, 3 runs (12 atoms, 4×4×4 k-mesh): from 2.1 min (bands at 5 k-points) to 2.2 min (bands at 4 k-points) on 32 vCPUs (AMD EPYC), summing to 6.5 min.", "Together these used 4.6 vCPU-hours."]}}